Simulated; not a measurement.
{"formula": "CmBr2Cl", "space_group": "Pm", "property": "refractive index and optical absorption", "method": {"name": "r²SCAN+rVV10 by independent particles, moved to HSE06's gap, without excitons, local fields, phonons or spin–orbit coupling", "program": "dft", "known_error": "We have no test on magnets, and in our tests on 54 other crystals with direct gaps over 1.2 eV, it missed the refractive index measured below the gap by 3% on average."}, "notes": ["In a magnet one shift for all transitions is crude, and those within an ion's own shell, which colour many such crystals, are missing. If p, d or f levels of Cm form a band edge, spin–orbit coupling mixes them, which can brighten a weak or forbidden transition, though not one that parity forbids. r²SCAN+rVV10 misplaces the f levels of Cm, so the transitions from or to them are unreliable.", "Spin–orbit coupling, which is left out, narrows the band gap by an estimated 0.36 eV, and may move the onsets by as much.", "The onsets share the error of HSE06's gap. We have no test on such magnets, and in our tests on four magnetic dioxides of actinides HSE06 missed the measured gap by 0.3 eV on average.", "The remaining notes are on the crystal's structure and ground state.", "Nearly all the compounds of Cm from which the hull is built are copies of like elements' compounds, so a missing competing phase is likelier than usual.", "The gap of a halide in r²SCAN+rVV10 is typically 25 to 35% too narrow, by our tests.", "With spin–orbit coupling a gap in r²SCAN+rVV10 is usually too narrow, so it needn't be nearer the real one than the gap without.", "r²SCAN+rVV10 can choose the wrong magnetic order, or give one to a crystal that really has none."], "values": {"refractive_index_at_long_wavelengths": 2.03, "electronic_permittivity": 4.12, "refractive_index_at_589_nm": 2.08, "refractive_index_at_589_nm_by_polarisation": {"along a": 2.05, "perpendicular to the ab plane": 2.07, "along b": 2.11}, "birefringence_at_long_wavelengths": 0.058, "birefringence_at_589_nm": 0.064, "abbe_number": 31, "onset_of_direct_absorption_at_1_per_μm_eV": 4.71, "onset_above_band_gap_eV": 0.07, "onset_of_direct_absorption_at_10_per_μm_eV": 4.8, "direct_absorption_at_589_nm_per_μm": 0, "efficiency_of_an_ideal_solar_cell_0.5_μm_thick_by_direct_absorption_percent": 0.0}, "structure": {"cell": {"a": 7.605, "b": 4.245, "c": 7.787, "beta": 118.64}, "sites": [["Cm", "1a", 0, 0, 0], ["Cm", "1b", 0.338, 0.5, 0.6687], ["Br", "1a", 0.0417, 0, 0.6302], ["Br", "1a", 0.3875, 0, 0.4218], ["Br", "1a", 0.5721, 0, 0.9566], ["Br", "1b", 0.9665, 0.5, 0.2539], ["Cl", "1b", 0.2579, 0.5, 0.0193], ["Cl", "1b", 0.7582, 0.5, 0.7466]], "relaxed_in": "r²SCAN+rVV10", "starting_structure": "a guess, made by putting other elements into another crystal's structure, with its cell estimated from like compounds, by learned potentials and a fit to DFT's volumes"}, "ground_state": {"method": "r²SCAN+rVV10", "program": "dft", "energy_above_hull_meV_per_atom": 10, "magnetic_order": "antiferromagnetic"}, "notes_on_the_results": {"notes": ["Every transition is moved up by 1.36 eV, which makes the least direct gap 4.64 eV, as in HSE06. That is also its band gap.", "The transition across r²SCAN+rVV10's least direct gap is weak: its Kane energy 2|p|²/m is 0.01 eV, as a mean over polarisations. That is summed over the 2 transitions within about 0.03 eV of the lowest. The first transition at that point whose mean Kane energy is 1 eV or more lies 2.23 eV higher.", "The polarisations' onsets lie close together: their spread, from where one reaches 1 per μm to where all do, is 0.02 eV.", "Up to 12 eV, the mean ε₂, smoothed by 0.1 eV, has peaks of 1.8 at 5.0 eV and 7.4 at 8.2 eV."]}, "run_times": {"this_property": ["HSE06 single point with band energies (16 atoms, 20 k-points, bands at 9 k-points, spin-polarised): 11 min on 16 vCPUs (Intel Xeon).", "r²SCAN+rVV10 single point with independent-particle optics, 2 runs (16 atoms, 90 k-points, spin-polarised): 98 s (1 k-point for the optics, 82 empty bands) and 37 min (127 empty bands, k·p interpolation between the k-points) on 16 vCPUs (Intel Xeon).", "Together these used 13 vCPU-hours."]}}